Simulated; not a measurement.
{"formula": "Ca6Pd3Au", "space_group": "P2_1/m", "property": "relaxed structure and formation energy", "method": {"name": "r²SCAN", "program": "dft", "known_error": "On alloys and other crystals with few anions or none in our tests, it missed measured formation enthalpies by 0.05 eV per atom and volumes by 1.5% on average. Its competing phases and elements may have used any of our builds. Put on one zero, their energies agreed within 0.13 meV per atom in nine of ten, but about one magnetic run in fifty ended in another state."}, "notes": ["A learned potential took the relaxation's first steps, and DFT finished it. No distortion of lower symmetry was looked for, except any that an order of spins or orbitals brings, so the crystal may be unstable against one.", "The values with spin–orbit coupling rest on a further run, with no atom moved. All the others leave it out.", "The hull is built from a list of measured and predicted phases of these elements, in the same method. Most of those were relaxed by a learned potential and then loosely by DFT, which in a few left the potential's cell as it was.", "In our tests the cohesive energies of 22 transition metals missed by 0.4 eV per atom on average, and a compound carries its elements' errors in proportion.", "The states at the Fermi level are averaged over about 0.1 eV.", "A label such as Ca1 counts that element's sites, in the structure's order.", "The formation energy is relative to fcc Ca, fcc Pd (ferromagnetic in r²SCAN, unlike the real metal; the moments lower that metal by about 10 meV per Pd atom) and fcc Au.", "Our list of phases has no other structure of this formula, so none was compared."], "structure": {"cell": {"a": 10.782, "b": 4.201, "c": 12.956, "beta": 110.33}, "sites": [["Ca", "2e", 0.0176, 0.25, 0.3892], ["Ca", "2e", 0.0728, 0.25, 0.9097], ["Ca", "2e", 0.3891, 0.25, 0.5691], ["Ca", "2e", 0.6553, 0.25, 0.1976], ["Ca", "2e", 0.6567, 0.25, 0.9013], ["Ca", "2e", 0.7567, 0.25, 0.678], ["Pd", "2e", 0.1433, 0.25, 0.1581], ["Pd", "2e", 0.4071, 0.25, 0.968], ["Pd", "2e", 0.806, 0.25, 0.4724], ["Au", "2e", 0.423, 0.25, 0.2901]], "relaxed_in": "r²SCAN", "before_relaxation": {"source": "a calculated one from the Alexandria database", "space_group": "P2_1/m", "cell": {"a": 10.884, "b": 4.2, "c": 12.991, "beta": 110.25}, "sites": [["Ca", "2e", 0.0186, 0.25, 0.3882], ["Ca", "2e", 0.0738, 0.25, 0.9086], ["Ca", "2e", 0.3892, 0.25, 0.5672], ["Ca", "2e", 0.6573, 0.25, 0.2001], ["Ca", "2e", 0.6581, 0.25, 0.9016], ["Ca", "2e", 0.7572, 0.25, 0.6778], ["Pd", "2e", 0.1403, 0.25, 0.1569], ["Pd", "2e", 0.4057, 0.25, 0.9665], ["Pd", "2e", 0.8062, 0.25, 0.4706], ["Au", "2e", 0.4245, 0.25, 0.2907]]}}, "values": {"formation_energy_eV_per_atom": -0.575, "energy_above_hull_meV_per_atom": 78, "cohesive_energy_eV_per_atom": 3.4, "band_gap_eV": 0.0, "states_at_fermi_level_per_eV_per_atom": 0.53, "unenhanced_sommerfeld_coefficient_mJ_per_K2_per_mol_of_atoms": 1.24, "density_g_per_cm3": 4.57, "volume_Å3_per_atom": 27.52, "magnetic_order": "none", "formation_energy_with_spin_orbit_eV_per_atom": -0.574, "band_gap_with_spin_orbit_eV": 0.0, "states_at_fermi_level_with_spin_orbit_per_eV_per_atom": 0.52, "dimensions_of_bonding": 3, "is_polar": false, "nearest_neighbours_Å": {"Pd–Pd": 2.82, "Ca–Pd": 2.84, "Pd–Au": 2.9}, "neighbours": {"Ca1": "4 Pd (1 at 2.84, 2 at 2.98 and 1 at 3.69 Å) and 4 Ca (2 at 3.54 and 2 at 3.68 Å)", "Ca2": "4 Pd (2 at 3.03, 1 at 3.04 and 1 at 3.42 Å) and 3 Ca (1 at 3.68 and 2 at 3.74 Å)", "Ca3": "2 Pd at 2.89 Å, 3 Au (2 at 3.05 and 1 at 3.76 Å) and 3 Ca (2 at 3.69 and 1 at 3.72 Å)", "Ca4": "4 Pd (2 at 2.91, 1 at 3.24 and 1 at 3.36 Å) and 1 Au at 3.13 Å", "Ca5": "5 Pd (2 at 2.93, 1 at 3.10 and 2 at 3.29 Å), 2 Au at 3.13 Å and 6 Ca at 3.42 to 3.84 Å", "Ca6": "3 Pd (1 at 2.89 and 2 at 2.91 Å), 2 Au at 2.98 Å and 7 Ca at 3.42 to 3.72 Å", "Pd1": "1 Au at 2.90 Å and 8 Ca (7 at 2.91 to 3.29 and 1 at 3.69 Å)", "Pd2": "2 Pd at 2.82 Å and 7 Ca at 2.91 to 3.42 Å", "Pd3": "7 Ca (6 at 2.84 to 2.98 and 1 at 3.36 Å)", "Au": "1 Pd at 2.90 Å and 8 Ca (7 at 2.98 to 3.13 and 1 at 3.76 Å)"}, "lowest_mixture_of_other_formulas": [{"formula": "Ca3Pd2", "space_group": "R-3", "share_of_atoms": 0.75, "formation_energy_eV_per_atom": -0.621, "structure_is_from": "the Materials Project"}, {"formula": "Ca3Au2", "space_group": "R-3", "share_of_atoms": 0.25, "formation_energy_eV_per_atom": -0.747, "structure_is_by_analogy": true}], "energy_above_that_mixture_meV_per_atom": 78}, "notes_on_the_results": {"notes": ["No lower state came from starting with parallel or opposed spins."]}, "run_times": {"relaxation_and_ground_state": ["The learned potential PET-MAD, first guess at the structure, which DFT may not use (20 atoms): 24 s on 4 vCPUs (Intel Xeon).", "r²SCAN single point (20 atoms, 18 k-points, spin-polarised): 1.8 min on 4 vCPUs (Intel Xeon).", "r²SCAN single point, 14 runs (20 atoms): from 11 s (60 k-points, light settings) to 72 s (60 k-points, spin-polarised, light settings) on 16 vCPUs, summing to 7.5 min.", "r²SCAN relaxation (20 atoms, 72 k-points, 4 steps): 14 s on 16 vCPUs (AMD EPYC).", "r²SCAN single point with band energies (20 atoms, 84 k-points, bands at 148 k-points): 65 s on 16 vCPUs (Intel Xeon).", "r²SCAN single point with density of states (20 atoms, 48 k-points, 384-point k-mesh for the density of states): 45 s on 16 vCPUs (Intel Xeon).", "r²SCAN+SOC single point with density of states (20 atoms, 48 k-points, 384-point k-mesh for the density of states): 3.1 min on 16 vCPUs (Intel Xeon).", "Together these used 3.5 vCPU-hours."]}}